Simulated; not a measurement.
{"formula": "Ni2GeP", "space_group": "Pnma", "property": "electric field gradients and quadrupole couplings", "method": {"name": "r²SCAN", "program": "our DFT code", "known_error": "In our tests on 74 crystals, 83 quadrupole couplings of various elements lay typically 10% from the measured ones, and within 25% four times in five, though small ones can be far off."}, "notes": ["The gradients are for atoms at rest. Vzz is the tensor's principal value of largest size. A coupling is the size of eQVzz/h, for the isotope's tabulated quadrupole moment Q (Stone, IAEA, INDC(NDS)-0833, 2021). A site's number counts its element's sites in the structure's order."], "caution": "Some of these results are doubtful; see the notes after them.", "values": {"sites": {"Ni1": {"Vzz_1e21_V_per_m2": -3.39, "asymmetry": 0.3, "isotope": "61Ni", "quadrupole_coupling_size_MHz": 13.3, "highest_NQR_line_MHz": 6.73}, "Ni2": {"Vzz_1e21_V_per_m2": -1.76, "asymmetry": 0.47, "isotope": "61Ni", "quadrupole_coupling_size_MHz": 6.89, "highest_NQR_line_MHz": 3.57}, "Ge": {"Vzz_1e21_V_per_m2": 10.6, "asymmetry": 0.68, "Vzz_axis": "at 87° to its shortest bond (to Ni)", "isotope": "73Ge", "quadrupole_coupling_size_MHz": 50.0, "highest_NQR_line_MHz": 8.02}, "P": {"Vzz_1e21_V_per_m2": 2.85, "asymmetry": 0.52}}}, "structure": {"cell": {"a": 12.365, "b": 3.419, "c": 4.918}, "sites": [["Ni", "4c", 0.0891, 0.25, 0.0092], ["Ni", "4c", 0.1251, 0.25, 0.5075], ["Ge", "4c", 0.2926, 0.25, 0.2857], ["P", "4c", 0.4575, 0.25, 0.79]], "relaxed_in": "r²SCAN", "starting_structure": "a guess, made by putting other elements into another crystal's structure, and relaxing or resizing it with learned potentials"}, "ground_state": {"method": "r²SCAN", "program": "our DFT code", "energy_above_hull_meV_per_atom": 12, "magnetic_order": "none"}, "notes_on_the_results": {"notes": ["By Löwdin's projections, Ge's p orbital along the axis of Vzz holds 0.85 electrons, and the two across it 0.98 each on average. These counts move charge from anions to cations, so they compare only between sites with like neighbours, and to about 0.03 electron. In our tests an imbalance of under 0.2 electron followed the gradient poorly.", "The gradient at Ni1 and Ni2 is less sure than the known error says. In our repeats of gradients over 0.3 × 10²¹ V/m² that passed our other checks, our DFT code's and VASP's sizes differed by over a quarter at 17 of 48 sites of Ni and 12 of 44 of Ir, against 4% of all others.", "At Ni1, Ni2 and P, a coarser mesh of k-points may change the gradient by up to a quarter, or by 0.04 × 10²¹ V/m² where it is small."]}, "run_times": {"this_property": ["Our DFT code, r²SCAN single point with electric field gradients, 2 runs (16 atoms): 19 s (420 k-points) and 43 s (936 k-points) on 16 vCPUs (Intel Xeon).", "Our DFT code, r²SCAN single point (16 atoms, 420 k-points): 37 s on 16 vCPUs (Intel Xeon).", "Together these used 26 vCPU-minutes."]}}